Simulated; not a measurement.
{"material": "amorphous SiO₂/largely crystalline HfO₂ with an oxide layer of Ta, at 3.6×10¹⁴ cations/cm²", "family": "thinner and thicker dipole layers between amorphous silica and largely crystalline hafnia", "design": {"dopant": "Ta", "codopant": null, "share": 50, "cations": 4}, "added_cations_1e14_per_cm2": {"Ta": 3.63}, "method": "Learned potentials made this structure. NEP89 quenched the two films, and PET-MAD relaxed them, and then, with every mass set to 25 u, melted the middle of the stack at 5000 K, held it at 3200 K for 4.5 ps, cooled it to 1400 K in 9 ps and then to 100 K, and relaxed it. r²SCAN at 500 eV (PAW, Γ point, dipole correction) then relaxed it for up to 12 steps, towards 0.12 eV/Å. Atoms tagged 0 stayed where the potentials put them, and those tagged 2 moved as one body. The undoped stacks' and crystalline oxides' values were calculated beforehand in the DFT code, with the same PAW files. A threshold shift is the vacuum step of a blank, which is the same stack with a layer of HfO₂, less this stack's. The blank's layer has as many cations as this one. What HSE06 adds to the blank is taken from a blank with eight. No cell was tested for whether bonds still join the silica to the hafnia.", "check_against_measurements": "At this dose the method failed its check. With La, Al and Y, mean shifts from the blank were 0.165 V off, where predicting no shift gives 0.166, though the three came out in the measured order. From the stack with no layer, which wasn't the check's zero, they were 0.05 V off. The measured values were interpolated or scaled from other doses, and the other elements and quantities are unchecked at this one. Measured with Ta alone, in other stacks: about +0.1 V from a cap of unknown dose (Sato et al., VLSI Symposium 2008).", "limits": "There is no silicon channel, gate metal or fixed charge, and the layer was put at the interface by hand. The potentials have no explicit long-range electrostatics. PET-MAD's energies favour large dipoles more than r²SCAN's do, so it probably exaggerates differences between layers. The slab's free faces can set its gap. The melt's height is fixed by an assumed volume for each oxide, which the added thickness mostly repeats.", "note": "This is one small glass. Its step scatters from glass to glass by 0.6 to 1.2 V, depending on the layer, so only the mean of many is a prediction. A state's shares are as the DFT code divides it among the atoms, and another division would give other shares.", "zero_of_the_shifts": "The blank only adds HfO₂ to HfO₂, which should shift nothing, yet its vacuum step lies 0.21 ± 0.05 V from that of the stack with no layer, for an unknown cause. So the zero of these shifts is unsure by about that much, and those from the blank were mostly more negative than the measured ones.", "threshold_shift_of_all_cells_V": {"mean": -0.264, "standard_error": 0.068, "cells": 128, "mean_from_the_stack_with_no_layer": -0.051}, "r2SCAN": {"vacuum_step_hafnia_less_silica_eV": -0.71, "slab_gap_eV": 4.036, "highest_filled_state_shares": {"O": 0.95, "Si": 0.0, "Hf": 0.05, "Ta": 0.0}, "lowest_empty_state_shares": {"O": 0.4, "Si": 0.03, "Hf": 0.08, "Ta": 0.49}, "threshold_shift_V": -0.903, "largest_force_left_eV_per_angstrom": 0.114, "dopants": {"Ta": {"effective_coordination_number": 4.81, "oxygen_bond_angstrom": 1.929, "share_of_its_oxygens_on_Si": 0.05, "share_of_its_oxygens_on_Hf": 0.9}}, "Si_O_Si_bridges": 47, "oxygens_on_one_Si": 2, "O_O_bonds": 0}, "structure_from_the_learned_potentials": {"cell_angstrom": [10.5, 10.5, 28.0], "elements": "O O O O O O Si O O O O Si O Si O O O O O O Si Si O O O Si O O Si Si O O Si O O O Si Si O O O Si O Si O Si O O O O O Si Si Si O O Si Si O Si O Si O Si O O O Si O O O Si O Hf Hf O O Hf O Hf Hf O O Hf O O Hf O O O O O Hf Hf Hf O O O O O O Hf O Hf O O O Hf O Hf O Hf Hf Hf O O Hf O O O O O O Hf O O O O O O O O Hf O O O Hf Hf O O Hf Hf O O O O O O O Ta O O Ta O Ta O O Ta", "tags": "01110010100100101010101110010100001011001011010001100111001001001101110112221122112222222111111122212222122211122111112121111222112112212122211111111111111111", "positions_angstrom": [[5.513, 0.102, 5.421], [9.699, 0.664, 9.737], [10.473, 6.469, 12.091], [6.24, 7.052, 10.272], [1.048, 9.253, 6.184], [4.401, 6.578, 8.309], [4.316, 3.581, 9.523], [0.268, 1.223, 5.38], [4.213, 4.708, 17.327], [9.171, 1.807, 7.366], [7.974, 6.078, 5.251], [4.5, 2.054, 12.104], [6.774, 4.021, 6.23], [9.333, 6.546, 7.993], [8.194, 0.337, 11.878], [2.059, 8.61, 8.498], [9.425, 8.797, 11.029], [5.366, 3.629, 8.311], [9.584, 6.692, 9.59], [2.837, 3.448, 8.871], [5.124, 7.666, 9.246], [8.251, 4.642, 6.03], [4.365, 4.891, 10.515], [7.597, 6.492, 12.578], [4.557, 3.597, 12.752], [6.03, 10.327, 8.435], [4.247, 4.987, 6.267], [6.364, 0.049, 10.002], [10.263, 1.562, 8.518], [2.483, 8.824, 10.008], [8.074, 7.434, 7.438], [4.642, 2.486, 6.012], [9.298, 1.867, 5.746], [9.106, 3.44, 5.308], [2.49, 10.36, 10.464], [2.879, 0.58, 5.92], [6.64, 10.428, 11.616], [1.078, 5.261, 12.035], [4.71, 0.629, 7.894], [7.489, 8.835, 5.325], [3.14, 1.261, 12.554], [4.408, 0.924, 6.304], [2.635, 5.502, 12.526], [1.891, 0.9, 11.558], [7.22, 0.104, 7.381], [4.136, 5.068, 12.108], [5.75, 8.758, 8.198], [9.016, 5.047, 7.419], [2.831, 7.26, 6.364], [1.581, 2.328, 10.901], [1.378, 7.942, 10.766], [1.318, 0.357, 6.3], [1.547, 7.996, 7.09], [1.473, 3.452, 9.76], [5.02, 6.434, 12.613], [1.248, 4.881, 10.459], [7.268, 7.373, 6.005], [4.265, 6.544, 6.687], [6.335, 8.881, 12.129], [5.257, 3.793, 6.699], [1.049, 0.831, 7.837], [6.35, 7.264, 11.877], [5.643, 7.14, 6.045], [7.098, 10.354, 5.769], [4.568, 2.314, 10.498], [3.997, 8.293, 10.238], [0.276, 7.023, 7.373], [9.591, 10.406, 11.173], [5.578, 8.656, 15.259], [0.177, 3.07, 8.914], [8.124, 0.929, 5.108], [10.321, 7.473, 10.821], [3.746, 9.676, 17.329], [0.405, 2.012, 22.462], [0.405, 7.267, 22.46], [5.658, 3.165, 22.883], [1.768, 9.816, 15.544], [4.019, 6.198, 18.758], [9.159, 8.416, 22.885], [9.156, 9.852, 21.356], [0.304, 0.777, 18.839], [9.078, 10.152, 19.351], [2.15, 8.414, 22.886], [7.405, 7.268, 22.465], [7.405, 0.762, 20.875], [3.904, 0.762, 20.873], [2.155, 4.601, 21.363], [5.656, 8.416, 22.892], [9.156, 5.974, 22.834], [7.302, 4.722, 17.391], [10.397, 10.15, 17.265], [2.756, 7.395, 14.993], [5.738, 8.8, 17.418], [0.42, 3.391, 14.736], [7.481, 0.841, 18.738], [9.257, 7.342, 18.577], [7.409, 3.489, 21.069], [3.905, 6.014, 20.878], [0.408, 6.005, 20.88], [7.478, 9.945, 17.241], [0.407, 3.479, 21.071], [3.905, 7.264, 22.464], [5.652, 0.724, 22.83], [2.154, 9.849, 21.355], [9.22, 2.14, 18.823], [0.405, 8.729, 21.062], [2.158, 5.972, 22.835], [5.657, 4.605, 21.359], [4.272, 7.231, 16.917], [3.739, 0.7, 18.688], [8.888, 7.162, 15.183], [5.655, 9.853, 21.361], [9.159, 4.603, 21.362], [7.455, 6.259, 18.746], [5.664, 7.413, 19.025], [9.166, 4.865, 19.164], [2.453, 3.645, 17.381], [5.621, 10.173, 19.077], [2.153, 3.161, 22.891], [9.347, 9.729, 14.985], [3.906, 3.487, 21.074], [0.402, 4.625, 17.251], [2.244, 4.852, 19.146], [4.751, 7.026, 14.96], [5.798, 2.199, 19.266], [9.154, 0.722, 22.829], [3.906, 8.736, 21.076], [0.405, 0.755, 20.877], [6.317, 5.683, 14.946], [2.183, 3.705, 15.446], [7.404, 6.015, 20.881], [4.183, 2.25, 17.311], [9.017, 8.526, 16.783], [9.156, 3.164, 22.888], [5.653, 5.974, 22.833], [2.072, 10.164, 19.288], [7.406, 2.018, 22.458], [0.466, 6.214, 18.58], [7.404, 8.736, 21.074], [2.154, 0.72, 22.827], [3.904, 2.014, 22.459], [9.038, 3.582, 17.447], [9.0, 4.306, 15.026], [10.174, 2.136, 16.307], [0.649, 1.579, 14.044], [7.254, 7.45, 17.105], [0.554, 7.61, 16.819], [2.298, 7.312, 18.46], [5.735, 1.035, 12.406], [2.354, 8.293, 16.587], [7.23, 2.3, 17.175], [5.7, 4.83, 19.275], [8.049, 5.82, 14.37], [1.908, 1.978, 18.342], [0.19, 0.356, 15.424], [0.47, 0.205, 11.976], [0.404, 4.142, 12.919], [5.739, 3.379, 17.856]]}, "structure_after_r2SCAN": {"cell_angstrom": [10.5, 10.5, 28.0], "elements": "O O O O O O Si O O O O Si O Si O O O O O O Si Si O O O Si O O Si Si O O Si O O O Si Si O O O Si O Si O Si O O O O O Si Si Si O O Si Si O Si O Si O Si O O O Si O O O Si O Hf Hf O O Hf O Hf Hf O O Hf O O Hf O O O O O Hf Hf Hf O O O O O O Hf O Hf O O O Hf O Hf O Hf Hf Hf O O Hf O O O O O O Hf O O O O O O O O Hf O O O Hf Hf O O Hf Hf O O O O O O O Ta O O Ta O Ta O O Ta", "tags": "01110010100100101010101110010100001011001011010001100111001001001101110112221122112222222111111122212222122211122111112121111222112112212122211111111111111111", "positions_angstrom": [[5.513, 0.102, 5.421], [9.706, 0.667, 9.737], [10.474, 6.468, 12.094], [6.243, 7.052, 10.265], [1.048, 9.253, 6.184], [4.401, 6.578, 8.309], [4.314, 3.583, 9.528], [0.268, 1.223, 5.38], [4.137, 4.737, 17.396], [9.171, 1.807, 7.366], [7.974, 6.078, 5.251], [4.501, 2.06, 12.108], [6.774, 4.021, 6.23], [9.333, 6.546, 7.993], [8.195, 0.335, 11.87], [2.059, 8.61, 8.498], [9.45, 8.803, 11.015], [5.366, 3.629, 8.311], [9.582, 6.69, 9.588], [2.837, 3.448, 8.871], [5.126, 7.666, 9.247], [8.251, 4.642, 6.03], [4.362, 4.893, 10.517], [7.595, 6.514, 12.575], [4.559, 3.604, 12.751], [6.03, 10.327, 8.435], [4.247, 4.987, 6.267], [6.368, 0.056, 9.998], [10.263, 1.562, 8.518], [2.483, 8.816, 10.012], [8.074, 7.434, 7.438], [4.642, 2.486, 6.012], [9.298, 1.867, 5.746], [9.106, 3.44, 5.308], [2.479, 10.351, 10.47], [2.879, 0.58, 5.92], [6.639, 10.432, 11.613], [1.082, 5.259, 12.063], [4.71, 0.629, 7.894], [7.489, 8.835, 5.325], [3.142, 1.262, 12.556], [4.408, 0.924, 6.304], [2.641, 5.516, 12.532], [1.894, 0.9, 11.562], [7.22, 0.104, 7.381], [4.139, 5.078, 12.111], [5.75, 8.758, 8.198], [9.016, 5.047, 7.419], [2.831, 7.26, 6.364], [1.588, 2.325, 10.902], [1.388, 7.92, 10.764], [1.318, 0.357, 6.3], [1.547, 7.996, 7.09], [1.475, 3.45, 9.767], [5.013, 6.45, 12.599], [1.246, 4.864, 10.488], [7.268, 7.373, 6.005], [4.265, 6.544, 6.687], [6.324, 8.887, 12.118], [5.257, 3.793, 6.699], [1.049, 0.831, 7.837], [6.346, 7.266, 11.872], [5.643, 7.14, 6.045], [7.098, 10.354, 5.769], [4.563, 2.317, 10.5], [4.0, 8.297, 10.233], [0.276, 7.023, 7.373], [9.598, 10.411, 11.177], [5.529, 8.729, 15.309], [0.183, 3.069, 8.913], [8.124, 0.929, 5.108], [10.328, 7.466, 10.822], [3.686, 9.699, 17.405], [0.329, 2.077, 22.533], [0.329, 7.332, 22.532], [5.582, 3.23, 22.955], [1.719, 9.892, 15.657], [3.956, 6.244, 18.818], [9.083, 8.481, 22.956], [9.08, 9.916, 21.428], [0.231, 0.8, 18.911], [9.002, 10.198, 19.422], [2.074, 8.479, 22.958], [7.329, 7.333, 22.537], [7.328, 0.827, 20.947], [3.828, 0.827, 20.945], [2.079, 4.666, 21.435], [5.58, 8.481, 22.964], [9.08, 6.039, 22.905], [7.227, 4.766, 17.469], [10.293, 10.187, 17.33], [2.722, 7.48, 15.016], [5.675, 8.855, 17.485], [0.36, 3.42, 14.811], [7.418, 0.889, 18.807], [9.196, 7.386, 18.623], [7.332, 3.554, 21.14], [3.829, 6.078, 20.95], [0.332, 6.07, 20.952], [7.417, 9.985, 17.312], [0.331, 3.544, 21.143], [3.828, 7.329, 22.536], [5.576, 0.789, 22.902], [2.078, 9.914, 21.426], [9.156, 2.183, 18.882], [0.329, 8.794, 21.133], [2.082, 6.037, 22.906], [5.581, 4.67, 21.431], [4.229, 7.26, 16.957], [3.651, 0.724, 18.762], [8.816, 7.192, 15.226], [5.579, 9.918, 21.432], [9.083, 4.668, 21.434], [7.387, 6.308, 18.811], [5.588, 7.468, 19.088], [9.104, 4.922, 19.221], [2.384, 3.668, 17.465], [5.552, 10.238, 19.135], [2.077, 3.226, 22.963], [9.301, 9.745, 15.023], [3.83, 3.552, 21.146], [0.333, 4.661, 17.302], [2.163, 4.9, 19.206], [4.716, 7.104, 15.003], [5.755, 2.274, 19.37], [9.078, 0.787, 22.9], [3.83, 8.801, 21.147], [0.328, 0.82, 20.948], [6.283, 5.752, 14.972], [2.12, 3.71, 15.532], [7.328, 6.08, 20.952], [4.11, 2.276, 17.426], [8.947, 8.554, 16.835], [9.08, 3.229, 22.96], [5.577, 6.039, 22.904], [1.99, 10.189, 19.35], [7.33, 2.083, 22.529], [0.404, 6.25, 18.627], [7.328, 8.801, 21.146], [2.078, 0.784, 22.899], [3.828, 2.079, 22.531], [8.964, 3.623, 17.519], [8.936, 4.342, 15.088], [10.092, 2.172, 16.366], [0.574, 1.605, 14.107], [7.186, 7.49, 17.165], [0.497, 7.633, 16.854], [2.24, 7.347, 18.5], [5.74, 1.043, 12.4], [2.3, 8.326, 16.631], [7.152, 2.337, 17.25], [5.621, 4.89, 19.344], [8.01, 5.849, 14.391], [1.83, 1.999, 18.411], [0.113, 0.392, 15.493], [0.468, 0.224, 11.992], [0.417, 4.168, 12.986], [5.669, 3.422, 17.948]]}, "run_times": ["melt and quench of 2 cells with the learned potential PET-MAD, 64 runs (158 atoms): 1,997 to 5,531 s each on 4 vCPUs (AMD EPYC, Intel Xeon).", "r²SCAN relaxation, 128 runs (158 atoms): 118 to 1,079 s each on 16 vCPUs (AMD EPYC, Intel Xeon).", "HSE06 single point, 4 runs (158 atoms): 459 to 984 s each on 16 vCPUs (AMD EPYC, Intel Xeon)."]}